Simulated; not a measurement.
{"series": "Crystals in P-62m with 1+2 Rh, 3 Sn and 3 X in the primitive cell: Hall coefficients", "what_changes": "the element X, and at times its site or the structure's type", "about": "These values are gathered from the members' own records, and the series may have further members that aren't given here. A pair of members is compared in the methods that have both. The methods disagree on it if two put it in opposite orders, each by more than any stated margin, and it's otherwise too close to tell if one is within that margin. Signs are counted likewise. A percentage is null where the mean size is within the margin. Agreement between methods doesn't show that they're right.", "quantities": [{"quantity": "the mean weak-field Hall coefficient at 295 K, for equal mean free paths, in 1e-10 m³/C", "methods_and_checks": ["Plane-wave PAW DFT, on perfect crystals at zero pressure, some of which may really be disordered, or stable only at another pressure or temperature. The main method is r²SCAN. Every method takes the main one's 0 K lattice. The transport is semiclassical, and the scattering isn't calculated: all states are assumed to have equal paths. The mean is a third of the Hall tensor's trace, and is negative for electrons. Our Hall coefficients missed their lab check, which was fixed beforehand for equal paths. In 15 nonmagnetic compounds at room temperature, two of them silicides and none an aluminide, the main method's differed from the measured ones by a median 59%, with one sign wrong, and 5 of 14 elements' signs were wrong too. For equal times the compounds' differed by 57%, with no sign wrong. With the phonons' own scattering they differed by 39%, with no sign wrong, in the 14 that gave a value. Most of the measurements are of films or were read off figures, and three doubtful ones were left out. Other studies of three of our worst misses, which we looked for only afterwards, differ from those used by up to tenfold and lie nearer to ours, so these figures may overstate our errors up to twofold."], "members": [{"member": "YRhSn (P-62m)", "note": "In HSE06 the program warned of a possible lower state, with a gap or unpaired spins, though true metals can get that warning too. None was searched for. For a field along at least one axis, the Hall coefficient's sign depends on the scattering. In r²SCAN its ρλ differs 2.1-fold between directions, so a polycrystal's Hall coefficient can lie far from this mean.", "r²SCAN": 3.61, "PBEsol": 4.12, "LAK": 3.56, "HSE06": 2.95, "r²SCAN with spin–orbit coupling": 3.61}, {"member": "ZrRhSn (P-62m)", "note": "In HSE06 the program warned of a possible lower state, with a gap or unpaired spins, though true metals can get that warning too. None was searched for. In r²SCAN its ρλ differs 18-fold between directions, so a polycrystal's Hall coefficient can lie far from this mean. In LAK and HSE06 it conducts so poorly in some direction that the Hall components with the current or the Hall voltage along it, and so their mean, may be numerically unsure.", "r²SCAN": 22.2, "PBEsol": 18.8, "LAK": 22.1, "HSE06": 26.2, "r²SCAN with spin–orbit coupling": 23.2}, {"member": "LaRhSn (P-62m)", "note": "In HSE06 the program warned of a possible lower state, with a gap or unpaired spins, though true metals can get that warning too. None was searched for.", "r²SCAN": 1.72, "PBEsol": 1.6, "LAK": 1.81, "HSE06": 2.05, "r²SCAN with spin–orbit coupling": 1.68}, {"member": "LuRhSn (P-62m)", "note": "In HSE06 the program warned of a possible lower state, with a gap or unpaired spins, though true metals can get that warning too. None was searched for.", "r²SCAN": 3.08, "PBEsol": 3.16, "LAK": 3.59, "HSE06": 4.13, "r²SCAN with spin–orbit coupling": 3.2}, {"member": "HfRhSn (P-62m)", "note": "In HSE06 the program warned of a possible lower state, with a gap or unpaired spins, though true metals can get that warning too. None was searched for. In r²SCAN its ρλ differs 32-fold between directions, so a polycrystal's Hall coefficient can lie far from this mean. In r²SCAN, PBEsol, LAK, HSE06 and r²SCAN with spin–orbit coupling it conducts so poorly in some direction that the Hall components with the current or the Hall voltage along it, and so their mean, may be numerically unsure.", "r²SCAN": -46.6, "PBEsol": -32.0, "LAK": -53.3, "HSE06": -39.0, "r²SCAN with spin–orbit coupling": -43.6}], "agreement": {"margin": 0.05, "all methods": {"on_each_member's_sign": {"agree": 5, "disagree": 0}, "on_each_pair's_order": {"agree": 9, "disagree": 1}}, "PBEsol against r²SCAN": {"on_each_member's_sign": {"agree": 5, "disagree": 0}, "on_each_pair's_order": {"agree": 10, "disagree": 0}, "mean_difference": 2.33, "mean_absolute_difference_as_percent_of_the_mean_size": 24.2, "mean_absolute_difference_in_changes_between_members_as_percent_of_their_mean_size": 26.3}, "LAK against r²SCAN": {"on_each_member's_sign": {"agree": 5, "disagree": 0}, "on_each_pair's_order": {"agree": 9, "disagree": 0, "too_close_to_tell": 1}, "mean_difference": -1.25, "mean_absolute_difference_as_percent_of_the_mean_size": 9.6, "mean_absolute_difference_in_changes_between_members_as_percent_of_their_mean_size": 10.5}, "HSE06 against r²SCAN": {"on_each_member's_sign": {"agree": 5, "disagree": 0}, "on_each_pair's_order": {"agree": 9, "disagree": 1}, "mean_difference": 2.46, "mean_absolute_difference_as_percent_of_the_mean_size": 17.7, "mean_absolute_difference_in_changes_between_members_as_percent_of_their_mean_size": 14.5}, "r²SCAN with spin–orbit coupling against r²SCAN": {"on_each_member's_sign": {"agree": 5, "disagree": 0}, "on_each_pair's_order": {"agree": 10, "disagree": 0}, "mean_difference": 0.816, "mean_absolute_difference_as_percent_of_the_mean_size": 5.4, "mean_absolute_difference_in_changes_between_members_as_percent_of_their_mean_size": 5.1}}}, {"quantity": "the mean weak-field Hall coefficient at 295 K, for equal relaxation times, in 1e-10 m³/C", "methods_and_checks": ["Plane-wave PAW DFT, on perfect crystals at zero pressure, some of which may really be disordered, or stable only at another pressure or temperature. The main method is r²SCAN. Every method takes the main one's 0 K lattice. The transport is semiclassical, and the scattering isn't calculated: all states are assumed to have equal times. The mean is a third of the Hall tensor's trace, and is negative for electrons. Our Hall coefficients missed their lab check, which was fixed beforehand for equal paths. In 15 nonmagnetic compounds at room temperature, two of them silicides and none an aluminide, the main method's differed from the measured ones by a median 59%, with one sign wrong, and 5 of 14 elements' signs were wrong too. For equal times the compounds' differed by 57%, with no sign wrong. With the phonons' own scattering they differed by 39%, with no sign wrong, in the 14 that gave a value. Most of the measurements are of films or were read off figures, and three doubtful ones were left out. Other studies of three of our worst misses, which we looked for only afterwards, differ from those used by up to tenfold and lie nearer to ours, so these figures may overstate our errors up to twofold."], "members": [{"member": "YRhSn (P-62m)", "note": "In HSE06 the program warned of a possible lower state, with a gap or unpaired spins, though true metals can get that warning too. None was searched for. For a field along at least one axis, the Hall coefficient's sign depends on the scattering. In r²SCAN its ρλ differs 2.1-fold between directions, so a polycrystal's Hall coefficient can lie far from this mean.", "r²SCAN": 5.18, "PBEsol": 5.14, "LAK": 5.12, "HSE06": 5.28, "r²SCAN with spin–orbit coupling": 5.76}, {"member": "ZrRhSn (P-62m)", "note": "In HSE06 the program warned of a possible lower state, with a gap or unpaired spins, though true metals can get that warning too. None was searched for. In r²SCAN its ρλ differs 18-fold between directions, so a polycrystal's Hall coefficient can lie far from this mean. In LAK and HSE06 it conducts so poorly in some direction that the Hall components with the current or the Hall voltage along it, and so their mean, may be numerically unsure.", "r²SCAN": 14.8, "PBEsol": 12.9, "LAK": 15.0, "HSE06": 16.9, "r²SCAN with spin–orbit coupling": 15.4}, {"member": "LaRhSn (P-62m)", "note": "In HSE06 the program warned of a possible lower state, with a gap or unpaired spins, though true metals can get that warning too. None was searched for.", "r²SCAN": 1.75, "PBEsol": 2.03, "LAK": 1.69, "HSE06": 1.07, "r²SCAN with spin–orbit coupling": 2.4}, {"member": "LuRhSn (P-62m)", "note": "In HSE06 the program warned of a possible lower state, with a gap or unpaired spins, though true metals can get that warning too. None was searched for.", "r²SCAN": 4.35, "PBEsol": 4.6, "LAK": 4.12, "HSE06": 4.66, "r²SCAN with spin–orbit coupling": 4.47}, {"member": "HfRhSn (P-62m)", "note": "In HSE06 the program warned of a possible lower state, with a gap or unpaired spins, though true metals can get that warning too. None was searched for. In r²SCAN its ρλ differs 32-fold between directions, so a polycrystal's Hall coefficient can lie far from this mean. In r²SCAN, PBEsol, LAK, HSE06 and r²SCAN with spin–orbit coupling it conducts so poorly in some direction that the Hall components with the current or the Hall voltage along it, and so their mean, may be numerically unsure.", "r²SCAN": -7.17, "PBEsol": -7.15, "LAK": -8.67, "HSE06": -1.51, "r²SCAN with spin–orbit coupling": -5.52}], "agreement": {"margin": 0.05, "all methods": {"on_each_member's_sign": {"agree": 5, "disagree": 0}, "on_each_pair's_order": {"agree": 10, "disagree": 0}}, "PBEsol against r²SCAN": {"on_each_member's_sign": {"agree": 5, "disagree": 0}, "on_each_pair's_order": {"agree": 10, "disagree": 0}, "mean_difference": -0.278, "mean_absolute_difference_as_percent_of_the_mean_size": 7.5, "mean_absolute_difference_in_changes_between_members_as_percent_of_their_mean_size": 9.8}, "LAK against r²SCAN": {"on_each_member's_sign": {"agree": 5, "disagree": 0}, "on_each_pair's_order": {"agree": 10, "disagree": 0}, "mean_difference": -0.33, "mean_absolute_difference_as_percent_of_the_mean_size": 6.2, "mean_absolute_difference_in_changes_between_members_as_percent_of_their_mean_size": 7.5}, "HSE06 against r²SCAN": {"on_each_member's_sign": {"agree": 5, "disagree": 0}, "on_each_pair's_order": {"agree": 10, "disagree": 0}, "mean_difference": 1.5, "mean_absolute_difference_as_percent_of_the_mean_size": 26.6, "mean_absolute_difference_in_changes_between_members_as_percent_of_their_mean_size": 31.0}, "r²SCAN with spin–orbit coupling against r²SCAN": {"on_each_member's_sign": {"agree": 5, "disagree": 0}, "on_each_pair's_order": {"agree": 10, "disagree": 0}, "mean_difference": 0.72, "mean_absolute_difference_as_percent_of_the_mean_size": 10.8, "mean_absolute_difference_in_changes_between_members_as_percent_of_their_mean_size": 6.6}}}, {"quantity": "the transverse magnetoresistance at 295 K, in 10 T and for a path of 10 nm, in %", "methods_and_checks": ["Plane-wave PAW DFT, on perfect crystals at zero pressure, some of which may really be disordered, or stable only at another pressure or temperature. The main method is r²SCAN. Every method takes the main one's 0 K lattice. The transport is semiclassical, and the scattering isn't calculated: all states are assumed to have equal paths. It's a mean over three axes at right angles, and has no lab check."], "members": [{"member": "YRhSn (P-62m)", "note": "In HSE06 the program warned of a possible lower state, with a gap or unpaired spins, though true metals can get that warning too. None was searched for.", "r²SCAN": 1.2, "PBEsol": 1.3, "LAK": 1.2, "HSE06": 1.5, "r²SCAN with spin–orbit coupling": 1.1}, {"member": "ZrRhSn (P-62m)", "note": "In HSE06 the program warned of a possible lower state, with a gap or unpaired spins, though true metals can get that warning too. None was searched for.", "r²SCAN": 0.73, "PBEsol": 0.78, "LAK": 0.81, "HSE06": 0.63, "r²SCAN with spin–orbit coupling": 0.68}, {"member": "LaRhSn (P-62m)", "note": "In HSE06 the program warned of a possible lower state, with a gap or unpaired spins, though true metals can get that warning too. None was searched for.", "r²SCAN": 2.8, "PBEsol": 2.7, "LAK": 2.8, "HSE06": 2.6, "r²SCAN with spin–orbit coupling": 2.6}, {"member": "LuRhSn (P-62m)", "note": "In HSE06 the program warned of a possible lower state, with a gap or unpaired spins, though true metals can get that warning too. None was searched for.", "r²SCAN": 1.1, "PBEsol": 1.3, "LAK": 1.0, "HSE06": 0.97, "r²SCAN with spin–orbit coupling": 1.0}, {"member": "HfRhSn (P-62m)", "note": "In HSE06 the program warned of a possible lower state, with a gap or unpaired spins, though true metals can get that warning too. None was searched for.", "r²SCAN": 1.4, "PBEsol": 1.2, "LAK": 1.6, "HSE06": 1.3, "r²SCAN with spin–orbit coupling": 1.4}], "agreement": {"margin": 0.01, "all methods": {"on_each_member's_sign": {"agree": 5, "disagree": 0}, "on_each_pair's_order": {"agree": 7, "disagree": 2, "too_close_to_tell": 1}}, "PBEsol against r²SCAN": {"on_each_member's_sign": {"agree": 5, "disagree": 0}, "on_each_pair's_order": {"agree": 7, "disagree": 2, "too_close_to_tell": 1}, "mean_difference": 0.01, "mean_absolute_difference_as_percent_of_the_mean_size": 9.0, "mean_absolute_difference_in_changes_between_members_as_percent_of_their_mean_size": 22.5}, "LAK against r²SCAN": {"on_each_member's_sign": {"agree": 5, "disagree": 0}, "on_each_pair's_order": {"agree": 10, "disagree": 0}, "mean_difference": 0.036, "mean_absolute_difference_as_percent_of_the_mean_size": 5.3, "mean_absolute_difference_in_changes_between_members_as_percent_of_their_mean_size": 15.3}, "HSE06 against r²SCAN": {"on_each_member's_sign": {"agree": 5, "disagree": 0}, "on_each_pair's_order": {"agree": 9, "disagree": 1}, "mean_difference": -0.046, "mean_absolute_difference_as_percent_of_the_mean_size": 11.5, "mean_absolute_difference_in_changes_between_members_as_percent_of_their_mean_size": 23.2}, "r²SCAN with spin–orbit coupling against r²SCAN": {"on_each_member's_sign": {"agree": 5, "disagree": 0}, "on_each_pair's_order": {"agree": 10, "disagree": 0}, "mean_difference": -0.09, "mean_absolute_difference_as_percent_of_the_mean_size": 6.2, "mean_absolute_difference_in_changes_between_members_as_percent_of_their_mean_size": 10.1}}}]}